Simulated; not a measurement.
{"formula": "AgCoF6", "space_group": "P-1", "property": "lattice thermal conductivity", "of": {"temperature_K": 600}, "method": {"name": "the phonons' Boltzmann equation with three-phonon, four-phonon and isotope scattering but none by spins, and wave-like tunnelling between branches, on forces from r²SCAN+U+rVV10", "program": "The DFT code, phono3py 4.13 and FourPhonon 1.3, with our own scripts for the force constants", "known_error": "In our tests near 300 K, some in PBEsol, crystals that were too anharmonic for this method or had imaginary modes came out at 0.3 to 4 times the measured value."}, "notes": ["The crystal is taken as perfectly ordered, and any mixing of its elements on one kind of site, as in a solid solution, would usually lower the conductivity, and greatly if their masses differ widely.", "The forces are those of the antiferromagnetic state that was calculated, at 0 K. Heat that the spins carry is left out, and so is their scattering of phonons. That scattering would lower the lattice's part, above all where the spins are disordered. In our test at 300 K, MnF₂, MnO and MnTe, and NiO and Fe₂O₃ with a U, came out at 0.7 to 1.4 times their measured conductivities, but Cr₂O₃ at 3.4 times.", "An element's sites are numbered in the order in which the structure lists them.", "Wavevectors q are in the reciprocal axes of the conventional cell.", "The remaining notes are on the crystal's structure and ground state.", "In our tests on five chlorides and bromides, the gap in r²SCAN with a U was up to 1.5 eV too narrow. We have tested no fluoride, whose gap may be several eV too narrow.", "r²SCAN+U+rVV10 can choose the wrong magnetic order, or give one to a crystal that really has none."], "caution": "Some of these results are doubtful; see the notes after them.", "values": {"conductivity_W_per_m_K": null}, "structure": {"cell": {"a": 4.846, "b": 4.898, "c": 5.343, "alpha": 64.71, "beta": 89.09, "gamma": 63.6}, "sites": [["Ag", "1a", 0, 0, 0], ["Co", "1f", 0.5, 0, 0.5], ["F", "2i", 0.1056, 0.1456, 0.2536], ["F", "2i", 0.2424, 0.1749, 0.7477], ["F", "2i", 0.456, 0.4161, 0.2861]], "relaxed_in": "r²SCAN+U+rVV10 (U = 2.3 eV on Co)", "starting_structure": "a calculated one, made by putting other elements into a structure from the Materials Project or the Crystallography Open Database and relaxing it with the learned potential PET-OMat"}, "ground_state": {"method": "r²SCAN+U+rVV10", "program": "dft", "energy_above_hull_meV_per_atom": 14, "magnetic_order": "antiferromagnetic"}, "notes_on_the_results": {"notes": ["The conductivity isn't settled, since at 600 K the calculated widths of its phonons are on average 8.2% of their frequencies, and we trust this perturbation theory only up to 8%. The fitted force constants give no imaginary phonon.", "The solution itself came to 2.09 W/(m K), as a mean over directions. That and the figures below may be far off, and count as no values. In our tests, crystals that were too anharmonic mostly came out at 0.4 to 0.9 times their measured conductivities, but CuI at 4 times. The force constants were fitted to the forces in 86 randomly displaced supercells, with Born charges found by perturbation theory with PBEsol+U, on the crystal as relaxed in that, with a U of 3.32 eV on Co.", "By direction, the solution came to 2.31 W/(m K) along a, 1.63 along b and 2.82 along c, and its principal values are 1.13, 2.29 and 2.85. The lowest lies 4° from the normal to a and c.", "The heat capacity is 3.14 MJ/(m³ K). In displacements as large as classical thermal motion's, the cubic forces are 28% of the harmonic ones. The strongest bonds set that figure, which says little of a loosely held atom. Over all the modes, most of which carry little heat, the phonons' widths are on average 8.2% of their frequencies. Four-phonon collisions make 24% of the scattering of those that carry the heat.", "Half of the heat is carried by phonons below 53 cm⁻¹, and nine tenths below 167, in a spectrum that reaches 698 and whose widest gap runs from 367 to 436. Half is carried by free paths of over 6.1 nm, in modes that hold 1.6% of the heat capacity. Half is carried by phonons that are faster than 2.7 km/s, and half by those that live longer than 2.1 ps. These medians follow whichever modes still carry the heat, so more scattering can raise them. Those figures are of the mean over directions. In the worst one, half of the heat is carried by modes that hold 0.36% of the heat capacity, and the carriers' velocities have a median component that way of 2.0 km/s, and their lifetimes a median of 2.9 ps. In the best, those are 1.2%, 2.2 km/s and 1.9 ps.", "By frequency, in steps of 50 cm⁻¹ from zero, the shares of the heat are 46, 35, 7, 4, 2 and 2%, with 4% above 300. By branch, counted from the lowest at each wavevector, the first 6 carry 30, 31, 21, 2, 2 and 2%, and the other 18 together 12%.", "These are the 8 modes with the largest shares of the heat on this mesh of 1,331 wavevectors, each with its number of equivalent wavevectors, its frequency, speed and lifetime, and their joint share: branch 3 at q = (0, 1/11, 1/11), ×2, 26 cm⁻¹, 4.4 km/s, 12 ps, 1.6%; branch 3 at q = (0, 0, 1/11), ×2, 28 cm⁻¹, 4.7 km/s, 10 ps, 1.5%; branch 3 at q = (1/11, 0, 0), ×2, 24 cm⁻¹, 3.7 km/s, 12 ps, 1.2%; branch 2 at q = (0, 1/11, 1/11), ×2, 23 cm⁻¹, 3.8 km/s, 12 ps, 1.2%; branch 3 at q = (1/11, 1/11, 0), ×2, 28 cm⁻¹, 3.9 km/s, 10 ps, 1.1%; branch 2 at q = (0, 0, 1/11), ×2, 20 cm⁻¹, 3.6 km/s, 12 ps, 1.0%; branch 1 at q = (0, 1/11, 1/11), ×2, 18 cm⁻¹, 3.5 km/s, 12 ps, 1.0%; branch 1 at q = (1/11, 1/11, 0), ×2, 14 cm⁻¹, 3.1 km/s, 14 ps, 1.0%. The modes nearest Γ also stand for the longer waves that the mesh misses, so their shares, and those of the lowest frequencies, depend on the mesh. The four-phonon rates are sampled at random, so the lifetime and share of a mode that is scattered mostly that way can be far off.", "It would be 27% higher without four-phonon scattering, the same with one isotope of each element, and 1% lower by relaxation times, which treat every collision as resisting the flow. Tunnelling between modes gives 23% of it, or 0.47 W/(m K), which is left out of the shares of the heat above. Our own correction for the longest sound waves, which phono3py's mesh samples poorly, gives 7% of the conductivity. In grains of 100 nm, whose walls scatter every phonon, it is 1.91 W/(m K), or 91% as much. That includes 0.47 W/(m K) of tunnelling, which was calculated again with the walls' scattering added to the modes' widths. Of the heat in those grains, tunnelling aside, half is carried below 57 cm⁻¹ and nine tenths below 184, and the lowest three branches carry 79%. With tunnelling, the conductivity within such a grain is 2.11 W/(m K) along a, 1.47 along b and 2.59 along c. Tunnelling isn't calculated again for the mean values without four-phonon scattering and with one isotope of each element, but is held at 0.47 W/(m K).", "By the fitted force constants, the lowest optical mode at Γ is 114 cm⁻¹, with 100% of its kinetic energy on F (47% on F2 and 32% on F1); and the lowest mode of the waves that double the cell, at q = (0, 1/2, 0), is 39 cm⁻¹, with 44% of its kinetic energy on Ag, 33% on F (15% on F1 and 14% on F2) and 23% on Co. Under 40 cm⁻¹ the fit can be off by tens of cm⁻¹, and can hide a weak instability. A mode can be low because its atoms are heavy, so these shares needn't show which atom is held most loosely.", "At 600 K its phonons are strongly damped. Heat then also shifts their frequencies, which is left out, and can change the value by a third or more.", "A separate calculation of its harmonic spectrum, by frozen waves, found no imaginary mode at its own wavevectors."]}, "run_times": {"this_property": ["Drawing of randomly displaced supercells: 2 s on 4 vCPUs (AMD EPYC).", "r²SCAN+U+rVV10 single point, 90 runs (spin-polarised): from 13 s (48 atoms, 12 k-points) to 96 s (80 atoms, 18 k-points) on 16 vCPUs, summing to 65 min.", "PBEsol+U single point, 4 runs (16 atoms, spin-polarised): from 10 s (24 k-points, light settings) to 16 s (60 k-points) on 4 vCPUs (AMD EPYC), summing to 52 s.", "PBEsol+U single point (16 atoms, 192 k-points, spin-polarised): 22 s on 16 vCPUs (AMD EPYC).", "PBEsol+U search for the lowest filling of the orbitals, 2 runs (16 atoms, spin-polarised, light settings): 8 s (18 k-points) and 10 s (12 k-points) on 4 vCPUs (AMD EPYC).", "PBEsol+U relaxation, 3 runs (16 atoms, spin-polarised): from 13 s (90 k-points, 2 steps) to 33 s (96 k-points, 9 steps) on 16 vCPUs, summing to 73 s.", "PBEsol+U single point with band energies, 3 runs (16 atoms, 196 k-points, spin-polarised): from 20 s (bands at 30 k-points) to 37 s (bands at 306 k-points) on 16 vCPUs (AMD EPYC), summing to 80 s.", "PBEsol+U DFPT permittivity and Born charges with their ground state (16 atoms, 196 k-points, further k-points of its own for the field's response, spin-polarised): 3.6 min on 16 vCPUs (AMD EPYC).", "phono3py and FourPhonon, phonon Boltzmann transport with three-phonon scattering and randomly sampled four-phonon processes, after a fit of force constants to given forces (8 atoms, 1,331 three-phonon q-points): 8.0 min on 16 vCPUs (AMD EPYC).", "Together these used 21 vCPU-hours."]}}